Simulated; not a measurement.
{"series": "AlN with 8 X on cation sites and 8 Si on cation sites, in a cell of 48 formula units, stress-free", "what_changes": "the element X", "about": "These values are gathered from the members' own records, and the series may have further members that aren't given here. A pair of members is compared in the methods that have both. The methods disagree on it if two put it in opposite orders, each by more than any stated margin, and it's otherwise too close to tell if one is within that margin. Signs are counted likewise. A percentage is null where the mean size is within the margin. Agreement between methods doesn't show that they're right.", "quantities": [{"quantity": "the rock salt phase's energy over the wurtzite phase's, in meV per formula unit", "methods_and_checks": ["DFT, from structures that the learned potential PET-MAD proposed. Each semilocal functional has its own relaxations, and any other method is a single point on those of r²SCAN+rVV10. Rock salt's cations are always quasi-random. The nearest checks against measurements follow, for r²SCAN+rVV10. The dopant's share past which rock salt is lower than wurtzite, against where it first appears in films: 33% off on 4 values (mark 25%). This missed our marks. It's 49% against 35 to 40% in AlScN, 37% against 58% in ZnMgO, and 19% against 30% in AlCrN."], "members": [{"member": "Mg", "r²SCAN+rVV10": 319.4, "r²SCAN": 361.7, "PBEsol": 223.3, "LDA": 204.7, "HSE06": 313.5}, {"member": "Ca", "r²SCAN+rVV10": 416.8, "r²SCAN": 446.7, "PBEsol": 328.7, "LDA": 319.2, "HSE06": 418.7}, {"member": "Zn", "r²SCAN+rVV10": 485.5, "r²SCAN": 529.2, "PBEsol": 386.7, "LDA": 379.6, "HSE06": 479.5}, {"member": "Be", "r²SCAN+rVV10": 464.7, "r²SCAN": 502.2, "PBEsol": 354.1, "LDA": 343.8, "HSE06": 448.4}, {"member": "Sr", "note": "No value, as the wurtzite phase had 1 of its 24 columns turn over."}], "agreement": {"margin": 2.0, "all methods": {"on_each_member's_sign": {"agree": 4, "disagree": 0}, "on_each_pair's_order": {"agree": 6, "disagree": 0}}, "r²SCAN against r²SCAN+rVV10": {"on_each_member's_sign": {"agree": 4, "disagree": 0}, "on_each_pair's_order": {"agree": 6, "disagree": 0}, "mean_difference": 38.4, "mean_absolute_difference_as_percent_of_the_mean_size": 9.1, "mean_absolute_difference_in_changes_between_members_as_percent_of_their_mean_size": 8.5}, "PBEsol against r²SCAN+rVV10": {"on_each_member's_sign": {"agree": 4, "disagree": 0}, "on_each_pair's_order": {"agree": 6, "disagree": 0}, "mean_difference": -98.4, "mean_absolute_difference_as_percent_of_the_mean_size": 23.3, "mean_absolute_difference_in_changes_between_members_as_percent_of_their_mean_size": 12.9}, "LDA against r²SCAN+rVV10": {"on_each_member's_sign": {"agree": 4, "disagree": 0}, "on_each_pair's_order": {"agree": 6, "disagree": 0}, "mean_difference": -110.0, "mean_absolute_difference_as_percent_of_the_mean_size": 26.0, "mean_absolute_difference_in_changes_between_members_as_percent_of_their_mean_size": 14.4}, "HSE06 against r²SCAN+rVV10": {"on_each_member's_sign": {"agree": 4, "disagree": 0}, "on_each_pair's_order": {"agree": 6, "disagree": 0}, "mean_difference": -6.58, "mean_absolute_difference_as_percent_of_the_mean_size": 1.8, "mean_absolute_difference_in_changes_between_members_as_percent_of_their_mean_size": 10.0}}}, {"quantity": "the wurtzite phase's gap, in eV", "methods_and_checks": ["DFT, from structures that the learned potential PET-MAD proposed. Each semilocal functional has its own relaxations, and any other method is a single point on those of r²SCAN+rVV10. The gap counts a defect's level. The nearest checks against measurements follow. The HSE06 gap, against AlScN, AlBN, AlYN and ZnMgO films: 12% off on 13 values (mark 10%); the changes are 39% off; 7 of 8 go the right way. This missed our marks."], "members": [{"member": "Mg", "r²SCAN+rVV10": 3.49, "r²SCAN": 3.5, "PBEsol": 2.83, "LDA": 3.07, "HSE06": 4.29}, {"member": "Ca", "r²SCAN+rVV10": 2.92, "r²SCAN": 2.92, "PBEsol": 2.36, "LDA": 2.57, "HSE06": 3.68}, {"member": "Zn", "r²SCAN+rVV10": 3.09, "r²SCAN": 3.1, "PBEsol": 2.51, "LDA": 2.75, "HSE06": 3.97}, {"member": "Be", "r²SCAN+rVV10": 4.41, "r²SCAN": 4.42, "PBEsol": 3.68, "LDA": 3.84, "HSE06": 5.2}, {"member": "Sr", "note": "No value, as the wurtzite phase had 1 of its 24 columns turn over."}], "agreement": {"margin": 0.03, "all methods": {"on_each_member's_sign": {"agree": 4, "disagree": 0}, "on_each_pair's_order": {"agree": 6, "disagree": 0}}, "r²SCAN against r²SCAN+rVV10": {"on_each_member's_sign": {"agree": 4, "disagree": 0}, "on_each_pair's_order": {"agree": 6, "disagree": 0}, "mean_difference": 0.0075, "mean_absolute_difference_as_percent_of_the_mean_size": 0.2, "mean_absolute_difference_in_changes_between_members_as_percent_of_their_mean_size": 0.6}, "PBEsol against r²SCAN+rVV10": {"on_each_member's_sign": {"agree": 4, "disagree": 0}, "on_each_pair's_order": {"agree": 6, "disagree": 0}, "mean_difference": -0.633, "mean_absolute_difference_as_percent_of_the_mean_size": 18.2, "mean_absolute_difference_in_changes_between_members_as_percent_of_their_mean_size": 12.1}, "LDA against r²SCAN+rVV10": {"on_each_member's_sign": {"agree": 4, "disagree": 0}, "on_each_pair's_order": {"agree": 6, "disagree": 0}, "mean_difference": -0.42, "mean_absolute_difference_as_percent_of_the_mean_size": 12.1, "mean_absolute_difference_in_changes_between_members_as_percent_of_their_mean_size": 15.6}, "HSE06 against r²SCAN+rVV10": {"on_each_member's_sign": {"agree": 4, "disagree": 0}, "on_each_pair's_order": {"agree": 6, "disagree": 0}, "mean_difference": 0.808, "mean_absolute_difference_as_percent_of_the_mean_size": 23.2, "mean_absolute_difference_in_changes_between_members_as_percent_of_their_mean_size": 7.6}}}, {"quantity": "the barrier to uniform reversal by the layered hexagonal structure, in meV per formula unit", "methods_and_checks": ["DFT, from structures that the learned potential PET-MAD proposed. Each semilocal functional has its own relaxations, and any other method is a single point on those of r²SCAN+rVV10. A barrier is its top over the starting state, so it leaves out the larger climb from any lower structure on the way. Barriers have no measured values. The nearest checks against measurements follow, for r²SCAN+rVV10. The steepest slope of a uniform reversal's energy against its polarisation, in stress-free cells, against alloy films' coercive fields: 4.0 times as large on 9 values (mark 50%). This missed our marks. In clamped AlScN it's 6 times. Films switch by nuclei and moving walls. That slope's relative changes, against those of coercive fields: the changes are 39% off; 12 of 14 go the right way. This met our marks."], "members": [{"member": "Mg", "r²SCAN+rVV10": 243.5, "r²SCAN": 253.5, "PBEsol": 207.0, "LDA": 203.5, "HSE06": 242.0}, {"member": "Ca", "r²SCAN+rVV10": 319.7, "r²SCAN": 330.4, "PBEsol": 264.6, "LDA": 260.4, "HSE06": 318.8}, {"member": "Zn", "r²SCAN+rVV10": 332.2, "r²SCAN": 342.2, "PBEsol": 291.3, "LDA": 293.4, "HSE06": 328.1}, {"member": "Be", "r²SCAN+rVV10": 307.4, "r²SCAN": 315.3, "PBEsol": 267.2, "LDA": 268.2, "HSE06": 302.7}, {"member": "Sr", "note": "No value, as the wurtzite phase had 1 of its 24 columns turn over."}], "agreement": {"margin": 2.0, "all methods": {"on_each_member's_sign": {"agree": 4, "disagree": 0}, "on_each_pair's_order": {"agree": 5, "disagree": 1}}, "r²SCAN against r²SCAN+rVV10": {"on_each_member's_sign": {"agree": 4, "disagree": 0}, "on_each_pair's_order": {"agree": 6, "disagree": 0}, "mean_difference": 9.65, "mean_absolute_difference_as_percent_of_the_mean_size": 3.2, "mean_absolute_difference_in_changes_between_members_as_percent_of_their_mean_size": 3.0}, "PBEsol against r²SCAN+rVV10": {"on_each_member's_sign": {"agree": 4, "disagree": 0}, "on_each_pair's_order": {"agree": 5, "disagree": 1}, "mean_difference": -43.2, "mean_absolute_difference_as_percent_of_the_mean_size": 14.4, "mean_absolute_difference_in_changes_between_members_as_percent_of_their_mean_size": 20.3}, "LDA against r²SCAN+rVV10": {"on_each_member's_sign": {"agree": 4, "disagree": 0}, "on_each_pair's_order": {"agree": 5, "disagree": 1}, "mean_difference": -44.3, "mean_absolute_difference_as_percent_of_the_mean_size": 14.7, "mean_absolute_difference_in_changes_between_members_as_percent_of_their_mean_size": 22.4}, "HSE06 against r²SCAN+rVV10": {"on_each_member's_sign": {"agree": 4, "disagree": 0}, "on_each_pair's_order": {"agree": 6, "disagree": 0}, "mean_difference": -2.8, "mean_absolute_difference_as_percent_of_the_mean_size": 0.9, "mean_absolute_difference_in_changes_between_members_as_percent_of_their_mean_size": 5.0}}}, {"quantity": "the barrier on the lowest free path found, in meV per formula unit", "methods_and_checks": ["DFT, from structures that the learned potential PET-MAD proposed. Each semilocal functional has its own relaxations, and any other method is a single point on those of r²SCAN+rVV10. A barrier is its top over the starting state, so it leaves out the larger climb from any lower structure on the way. On a free path the rows of atoms needn't reverse in step, so its barrier depends on the cell's size. The main method is r²SCAN+rVV10. The other methods have only the saddle that is highest in the main one. Barriers have no measured values. The nearest checks against measurements follow, for r²SCAN+rVV10. The steepest slope of a uniform reversal's energy against its polarisation, in stress-free cells, against alloy films' coercive fields: 4.0 times as large on 9 values (mark 50%). This missed our marks. In clamped AlScN it's 6 times. Films switch by nuclei and moving walls. That slope's relative changes, against those of coercive fields: the changes are 39% off; 12 of 14 go the right way. This met our marks."], "members": [{"member": "Mg", "r²SCAN+rVV10": 83.1, "r²SCAN": 79.9, "PBEsol": 80.6, "LDA": 83.4, "HSE06": 79.9}, {"member": "Ca", "r²SCAN+rVV10": 65.2, "r²SCAN": 62.7, "PBEsol": 63.6, "LDA": 65.8, "HSE06": 63.3}, {"member": "Zn", "r²SCAN+rVV10": 92.9, "r²SCAN": 89.5, "PBEsol": 90.3, "LDA": 93.7, "HSE06": 90.3}, {"member": "Be", "r²SCAN+rVV10": 79.6, "r²SCAN": 75.9, "PBEsol": 78.7, "LDA": 81.9, "HSE06": 76.6}, {"member": "Sr", "note": "No value, as the wurtzite phase had 1 of its 24 columns turn over."}], "agreement": {"margin": 2.0, "all methods": {"on_each_member's_sign": {"agree": 4, "disagree": 0}, "on_each_pair's_order": {"agree": 5, "disagree": 0, "too_close_to_tell": 1}}, "r²SCAN against r²SCAN+rVV10": {"on_each_member's_sign": {"agree": 4, "disagree": 0}, "on_each_pair's_order": {"agree": 6, "disagree": 0}, "mean_difference": -3.2, "mean_absolute_difference_as_percent_of_the_mean_size": 4.0, "mean_absolute_difference_in_changes_between_members_as_percent_of_their_mean_size": 4.4}, "PBEsol against r²SCAN+rVV10": {"on_each_member's_sign": {"agree": 4, "disagree": 0}, "on_each_pair's_order": {"agree": 5, "disagree": 0, "too_close_to_tell": 1}, "mean_difference": -1.9, "mean_absolute_difference_as_percent_of_the_mean_size": 2.4, "mean_absolute_difference_in_changes_between_members_as_percent_of_their_mean_size": 6.9}, "LDA against r²SCAN+rVV10": {"on_each_member's_sign": {"agree": 4, "disagree": 0}, "on_each_pair's_order": {"agree": 5, "disagree": 0, "too_close_to_tell": 1}, "mean_difference": 1.0, "mean_absolute_difference_as_percent_of_the_mean_size": 1.2, "mean_absolute_difference_in_changes_between_members_as_percent_of_their_mean_size": 7.2}, "HSE06 against r²SCAN+rVV10": {"on_each_member's_sign": {"agree": 4, "disagree": 0}, "on_each_pair's_order": {"agree": 6, "disagree": 0}, "mean_difference": -2.68, "mean_absolute_difference_as_percent_of_the_mean_size": 3.3, "mean_absolute_difference_in_changes_between_members_as_percent_of_their_mean_size": 5.0}}}, {"quantity": "the polarisation that reverses by the layered hexagonal structure, in μC/cm²", "methods_and_checks": ["DFT, from structures that the learned potential PET-MAD proposed. Each semilocal functional has its own relaxations, and any other method is a single point on those of r²SCAN+rVV10. The nearest checks against measurements follow, for r²SCAN+rVV10. The polarisation, against the remanent one of AlScN, AlBN, AlYN, AlGdN, GaScN and ZnMgO films: 7% off on 15 values (mark 10%); the changes are 37% off; 6 of 6 go the right way. This met our marks."], "members": [{"member": "Mg", "r²SCAN+rVV10": 134.5, "r²SCAN": 134.2, "PBEsol": 133.4, "LDA": 135.6}, {"member": "Ca", "r²SCAN+rVV10": 127.6, "r²SCAN": 127.2, "PBEsol": 126.7, "LDA": 128.8}, {"member": "Zn", "r²SCAN+rVV10": 138.1, "r²SCAN": 137.7, "PBEsol": 137.4, "LDA": 139.8}, {"member": "Be", "r²SCAN+rVV10": 142.2, "r²SCAN": 141.9, "PBEsol": 141.2, "LDA": 143.5}, {"member": "Sr", "note": "No value, as the wurtzite phase had 1 of its 24 columns turn over."}], "agreement": {"margin": 0.3, "all methods": {"on_each_member's_sign": {"agree": 4, "disagree": 0}, "on_each_pair's_order": {"agree": 6, "disagree": 0}}, "r²SCAN against r²SCAN+rVV10": {"on_each_member's_sign": {"agree": 4, "disagree": 0}, "on_each_pair's_order": {"agree": 6, "disagree": 0}, "mean_difference": -0.35, "mean_absolute_difference_as_percent_of_the_mean_size": 0.3, "mean_absolute_difference_in_changes_between_members_as_percent_of_their_mean_size": 0.8}, "PBEsol against r²SCAN+rVV10": {"on_each_member's_sign": {"agree": 4, "disagree": 0}, "on_each_pair's_order": {"agree": 6, "disagree": 0}, "mean_difference": -0.925, "mean_absolute_difference_as_percent_of_the_mean_size": 0.7, "mean_absolute_difference_in_changes_between_members_as_percent_of_their_mean_size": 2.7}, "LDA against r²SCAN+rVV10": {"on_each_member's_sign": {"agree": 4, "disagree": 0}, "on_each_pair's_order": {"agree": 6, "disagree": 0}, "mean_difference": 1.33, "mean_absolute_difference_as_percent_of_the_mean_size": 1.0, "mean_absolute_difference_in_changes_between_members_as_percent_of_their_mean_size": 4.0}}}]}